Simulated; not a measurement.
{"formula": "Li2SrCeF8", "space_group": "I-4", "property": "electric field gradients and quadrupole couplings", "method": {"name": "r²SCAN", "program": "dft", "known_error": "In our tests on 74 crystals, 83 quadrupole couplings of various elements lay typically 10% from the measured ones, and within 25% four times in five, though small ones can be far off."}, "notes": ["The gradients are for atoms at rest. Vzz is the tensor's principal value of largest size. A coupling is the size of eQVzz/h, for the isotope's tabulated quadrupole moment Q (Stone, IAEA, INDC(NDS)-0833, 2021). A site's number counts its element's sites in the structure's order.", "Spin–orbit coupling is left out, which can move the gradients at and beside Ce. In our tests it moved some heavy elements' by next to nothing, and Bi's in Bi₂Se₃ by over half.", "The remaining notes are on the crystal's structure and ground state.", "The gap of a halide in r²SCAN is typically 25 to 35% too narrow, by our tests."], "structure": {"cell": {"a": 5.261, "c": 11.339}, "sites": [["Li", "2a", 0, 0, 0], ["Li", "2c", 0, 0.5, 0.25], ["Sr", "2b", 0, 0, 0.5], ["Ce", "2d", 0, 0.5, 0.75], ["F", "8g", 0.1411, 0.2726, 0.9111], ["F", "8g", 0.1698, 0.7777, 0.3215]], "relaxed_in": "r²SCAN", "starting_structure": "a calculated one from the Alexandria database"}, "values": {"sites": {"Li1": {"Vzz_1e21_V_per_m2": 0.024, "asymmetry": 0.0, "Vzz_axis": "along c", "isotope": "7Li", "quadrupole_coupling_size_MHz": 0.023, "highest_NQR_line_MHz": 0.012}, "Li2": {"Vzz_1e21_V_per_m2": 0.147, "asymmetry": 0.0, "Vzz_axis": "along c", "isotope": "7Li", "quadrupole_coupling_size_MHz": 0.143, "highest_NQR_line_MHz": 0.071}, "Sr": {"Vzz_1e21_V_per_m2": -3.37, "asymmetry": 0.0, "isotope": "87Sr", "quadrupole_coupling_size_MHz": 24.8, "highest_NQR_line_MHz": 4.14}, "Ce": {"Vzz_1e21_V_per_m2": -7.4, "asymmetry": 0.0}, "F1": {"Vzz_1e21_V_per_m2": 3.71, "asymmetry": 0.51}, "F2": {"Vzz_1e21_V_per_m2": 3.63, "asymmetry": 0.74}}}, "ground_state": {"method": "r²SCAN", "program": "dft", "energy_above_hull_meV_per_atom": 4, "magnetic_order": "none"}, "run_times": {"this_property": ["r²SCAN single point with electric field gradients (12 atoms, 245 k-points): 41 s on 4 vCPUs (Intel Xeon)."]}}